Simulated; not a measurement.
{"formula": "AgCuF3", "space_group": "P4/mmm", "property": "a calculation that gave no result", "of": {"calculation": "magnetocrystalline anisotropy", "settings": {"functional": "r2SCAN", "self-consistent": true}}, "method": {"name": "magnetocrystalline anisotropy, for the crystal as relaxed in r²SCAN+U (U = 3 eV on Cu)", "program": "dft"}, "notes": ["The remaining notes are on the crystal's structure and ground state.", "In our tests on five chlorides and bromides, the gap in r²SCAN with a U was up to 1.5 eV too narrow. We have tested no fluoride, whose gap may be several eV too narrow.", "r²SCAN+U can choose the wrong magnetic order, or give one to a crystal that really has none.", "Where Cu is beyond divalent, the gap and the moments can be false: r²SCAN with a U gave both to LaCuO₃, whose films are paramagnetic metals (Wang et al., arXiv:2504.07369, 2025).", "With a U, an order of the d orbitals can distort a crystal far more than it really does."], "caution": "The crystal's structure or ground state is in some doubt; see the notes after the results.", "structure": {"cell": {"a": 3.808, "c": 4.326}, "sites": [["Ag", "1a", 0, 0, 0], ["Cu", "1d", 0.5, 0.5, 0.5], ["F", "1c", 0.5, 0.5, 0], ["F", "2e", 0, 0.5, 0.5]], "relaxed_in": "r²SCAN+U (U = 3 eV on Cu)", "starting_structure": "a calculated one from the Alexandria database"}, "ground_state": {"method": "r²SCAN+U", "program": "dft", "energy_above_hull_meV_per_atom": 55, "magnetic_order": "antiferromagnetic", "kind_of_order_is_decided_in_this_method": false}, "notes_on_the_results": {"notes": ["The anisotropy is not settled, since with spin–orbit coupling it is left with under 0.1 eV of gap. The finest k-mesh has 441 points, with a smearing of 0.1 eV.", "The remaining notes are on the crystal's structure and ground state.", "The crystal's relaxation began in space group Pm-3m with 5 atoms in the primitive cell, and didn't keep that symmetry.", "Another structure of this formula, one from the Materials Project in space group P-1, lies 55 meV per atom below the crystal.", "In rougher runs, whose k-points may differ, another magnetic order lies only 2.0 meV per Cu above the one that is given, and has a gap in r²SCAN+U that is about 0.4 eV narrower.", "The magnetic order is in doubt, since the runs that ranked the orders may have filled the orbitals differently."]}, "run_times": {"this_calculation": ["r²SCAN single point with force-theorem magnetic anisotropy, stopped by an error (10 atoms, 90 k-points, spin-polarised): 20 s on 16 vCPUs (Intel Xeon).", "r²SCAN single point, 2 runs (10 atoms, spin-polarised): 50 s (90 k-points) and 60 s (128 k-points) on 4 vCPUs (Intel Xeon).", "r²SCAN single point (10 atoms, 441 k-points, spin-polarised): 16 s on 16 vCPUs (Intel Xeon).", "pymatgen, Ewald sums of magnetic dipoles: 1 s on 4 vCPUs (Intel Xeon).", "r²SCAN+SOC single point, 4 runs (10 atoms): from 99 s (441 k-points) to 2.4 min (432 k-points) on 16 vCPUs (Intel Xeon), summing to 8.0 min.", "Together these used 2.4 vCPU-hours."]}}